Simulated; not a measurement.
{"formula": "NbOI3", "space_group": "C2", "property": "Seebeck coefficient against doping and temperature", "of": {"carriers": "electrons"}, "method": {"name": "Boltzmann equation at a constant relaxation time, on HSE06's bands with spin–orbit coupling, as our own script fitted them to its levels and r²SCAN's", "program": "The DFT code and BoltzTraP2 26.3.1", "known_error": "In our tests on 16 doped crystals with gaps under 1 eV in r²SCAN, it missed 66 measured coefficients by 20 μV/K in the median, and nine in ten by under 70. Our checks add no k-points between the lines that a note describes, so a value can occasionally be off by several times what they show, above all where many bands cross near an edge, as in a supercell."}, "notes": ["Each mass is that of one parabolic band with as many electrons and the same conductivity or Seebeck coefficient.", "The values without an axis are for grains of all orientations side by side. In so low a symmetry the axes are the conductivity's principal ones, which are found anew at each doping and temperature.", "While one sign of carrier conducts, the coefficient depends on how the relaxation time changes with energy, and not on its length. The second set of values has scattering in proportion to the density of states, which in doped crystals missed measurements by more, nearly always falling short, and sometimes had the wrong sign.", "The highest power factor is sought among the dopings of 10¹⁷ to 10²¹ per cm³ that give the coefficient the carriers' own sign, and leave the Fermi level within 0.5 eV of the gap.", "Doping only moves the Fermi level in the static crystal's bands, which is crude at 10²¹ per cm³. Phonon drag and polarons are left out, and whether the crystal can be so doped or so heated isn't calculated."], "caution": "Some of these results are doubtful; see the notes after them.", "structure": {"cell": {"a": 14.592, "b": 3.929, "c": 12.611, "beta": 120.01}, "sites": [["Nb", "4c", 0.1238, 0, 0.1963], ["O", "4c", 0.1176, 0.5421, 0.1869], ["I", "4c", 0.1048, 0.0567, 0.9548], ["I", "4c", 0.1082, 0.0491, 0.3974], ["I", "4c", 0.1671, 0.5501, 0.7093]], "relaxed_in": "r²SCAN+rVV10", "starting_structure": "a calculated one from the Materials Project"}, "values": {"net_doping_per_cm3": [1e+18, 1e+19, 1e+20, 1e+21], "seebeck_coefficient_microvolt_per_K": {"300 K": [-698, -500, -301, -101], "600 K": [-740, -541, -342, -140], "900 K": [-703, -565, -367, -166]}, "seebeck_coefficient_with_scattering_by_density_of_states_microvolt_per_K": {"300 K": [-685, -486, -289, -99], "600 K": [-735, -536, -338, -136], "900 K": [-567, -559, -362, -161]}, "seebeck_coefficient_by_axis_microvolt_per_K": {"best conducting": {"300 K": [-691, -492, -293, -91], "600 K": [-732, -533, -334, -131], "900 K": [-748, -559, -361, -160]}, "second": {"300 K": [-718, -519, -320, -120], "600 K": [-753, -555, -356, -150], "900 K": [-603, -570, -373, -169]}, "third": {"300 K": [-702, -504, -305, -108], "600 K": [-752, -553, -355, -155], "900 K": [-740, -580, -382, -182]}}, "conductivity_over_relaxation_time_1e18_per_ohm_m_s": {"300 K": [0.0063, 0.063, 0.63, 5.7], "600 K": [0.0051, 0.051, 0.5, 4.4], "900 K": [0.0042, 0.041, 0.4, 3.6]}, "conductivity_over_relaxation_time_by_axis_1e18_per_ohm_m_s": {"best conducting": {"300 K": [0.012, 0.12, 1.2, 10], "600 K": [0.0092, 0.092, 0.91, 7.8], "900 K": [0.0073, 0.072, 0.71, 6.2]}, "second": {"300 K": [0.0045, 0.045, 0.45, 4.6], "600 K": [0.0042, 0.042, 0.41, 3.9], "900 K": [0.0039, 0.035, 0.35, 3.2]}, "third": {"300 K": [0.0021, 0.021, 0.21, 1.9], "600 K": [0.0018, 0.018, 0.18, 1.6], "900 K": [0.0016, 0.015, 0.15, 1.4]}}, "undoped_seebeck_coefficient_microvolt_per_K": {"900 K": 632}, "undoped_seebeck_coefficient_with_scattering_by_density_of_states_microvolt_per_K": {"900 K": 788}, "undoped_seebeck_coefficient_by_axis_microvolt_per_K": {"best conducting": {"900 K": 809}, "second": {"900 K": -72}, "third": {"900 K": 468}}, "undoped_conductivity_over_relaxation_time_1e18_per_ohm_m_s": {"900 K": 0.0021}, "undoped_conductivity_over_relaxation_time_by_axis_1e18_per_ohm_m_s": {"best conducting": {"900 K": 0.0047}, "second": {"900 K": 0.0011}, "third": {"900 K": 0.00051}}, "undoped_carriers_of_each_sign_per_cm3": {"900 K": 7.7e+16}, "fermi_level_above_the_conduction_band_bottom_eV": {"300 K": [-0.16, -0.1, -0.03, 0.05], "600 K": [-0.35, -0.24, -0.11, 0.03], "900 K": [-0.57, -0.39, -0.21, -0.01]}, "conductivity_mass_in_electron_masses": {"300 K": [4.5, 4.5, 4.5, 5.0], "600 K": [5.6, 5.6, 5.6, 6.3], "900 K": [6.9, 6.9, 7.0, 7.8]}, "seebeck_mass_in_electron_masses": {"300 K": [4.9, 4.9, 4.8, 3.6], "600 K": [3.4, 3.4, 3.3, 2.8], "900 K": [2.7, 2.7, 2.7, 2.4]}, "highest_power_factor_over_relaxation_time_1e10_W_per_m_K2_s": {"300 K": 8.0, "600 K": 9.7, "900 K": 10}, "doping_at_that_power_factor_per_cm3": {"300 K": 4e+20, "600 K": 6e+20, "900 K": 7e+20}, "seebeck_coefficient_at_that_power_factor_microvolt_per_K": {"300 K": -181, "600 K": -191, "900 K": -196}, "gap_of_these_bands_eV": 1.42}, "ground_state": {"method": "r²SCAN+rVV10", "program": "dft", "energy_above_hull_meV_per_atom": 1, "magnetic_order": "none"}, "notes_on_the_results": {"notes": ["The bands are r²SCAN's, corrected by a fit to HSE06's own levels at 41 k-points. Near the edges the fit misses a point that is left out of it by about 5 meV, on average.", "The bands have a gap of 1.42 eV, against a gap of 0.92 eV in r²SCAN with spin–orbit coupling.", "Within 0.3 eV of their bottom, the conduction bands have minima at the zone-boundary point k = (1, 0, 0) (one valley), at a point near k = (0.56, 0, −0.4) (2 valleys, in one spin–orbit branch, 0.18 eV higher) and at a point near k = (0.46, 0, −0.41) (2 valleys, in one spin–orbit branch, 0.21 eV higher). Here k is in the reciprocal axes of the conventional cell. Valleys with a barrier of under 15 meV between them count as one. Where the coupling parts the spins, a valley that is named for a point may lie beside it. Where two bands cross, the interpolation can make the crossing look like a valley.", "The sums count the calculated bands' states within 1.2 eV of the band edges, with BoltzTraP2's limit on the Fermi function's argument (fd._FD_XMAX) set to 60. For the second set, our script finds the mean squared velocity at each energy in bins of 0.005 meV, on up to eight randomly shifted k-meshes.", "BoltzTraP2 interpolated the bands from 645 k-points that symmetry leaves distinct, and misses further points near the edges by about 1 meV. The crystal's lattice planes lie up to 10.9 Å apart, so each k-point near a band edge was put on a line of 12 across the zone, at right angles to those planes. As a check, the sums were repeated with lines of half as many, and with a Fourier series that is smoother from one line to the next, each time with other random shifts. That changes the given tables of Seebeck coefficients and conductivities by 2% or less, with a coefficient's size taken as at least 86 μV/K and at most 500.", "The undoped crystal's own electrons and holes change the coefficient by 10 μV/K or more up to 10¹⁸ per cm³ at 900 K, and the second set's often at heavier doping and lower temperature too. Those values hang on the gap, and on giving electrons and holes the same relaxation time.", "The undoped values hang on the gap, and the coefficient above all on the assumption that electrons and holes have the same relaxation time. At 900 K they hold only for a perfect crystal, since a real one's defects can outnumber so few carriers. At 300 and 600 K so few carriers cross the gap that they aren't given.", "The remaining notes are on the crystal's structure and ground state.", "At its size, the gap in r²SCAN+rVV10 is typically 20 to 40% too narrow, by our tests, and can be under half the real one."]}, "run_times": {"this_property": ["r²SCAN single point, 2 runs (10 atoms): 9 s (36 k-points) and 31 s (135 k-points) on 4 vCPUs (AMD EPYC).", "r²SCAN single point with band energies (10 atoms, 36 k-points, bands at 100 k-points): 16 s on 16 vCPUs (AMD EPYC).", "r²SCAN single point with band energies (10 atoms, 36 k-points, bands at 45 k-points): 26 s on 4 vCPUs (AMD EPYC).", "r²SCAN+SOC single point with band energies, 8 runs (10 atoms, 36 k-points): from 20 s (bands at 11 k-points) to 2.1 min (bands at 85 k-points) on 16 vCPUs (Intel Xeon), summing to 8.6 min.", "Gaussian-process model of a hybrid's correction to the bands, 3 runs: 4 to 6 s each on 4 vCPUs (AMD EPYC), summing to 15 s.", "HSE06+SOC single point with band energies, 3 runs (10 atoms, 24 k-points, light settings): from 74 s (bands at 9 k-points) to 5.3 min (bands at 12 k-points) on 32 vCPUs, summing to 9.3 min.", "r²SCAN+SOC single point with band energies, 3 runs (10 atoms, 36 k-points): from 40 s to 57 s (both of those: bands at 80 k-points) on 16 vCPUs (Intel Xeon), summing to 2.5 min.", "BoltzTraP2, band interpolation and Boltzmann transport, 3 runs (10 atoms, 28 bands): from 18 s to 27 s (both of those: 645 irreducible k-points) on 4 vCPUs (AMD EPYC), summing to 65 s.", "BoltzTraP2, band interpolation and search for valleys (10 atoms, 28 bands, 412 irreducible k-points): 4 s on 4 vCPUs (AMD EPYC).", "Together these used 8.2 vCPU-hours."]}}